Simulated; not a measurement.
{"formula": "MgAu2Al", "space_group": "P4/mmm", "property": "electric field gradients and quadrupole couplings", "method": {"name": "r²SCAN", "program": "dft", "known_error": "These runs use's own PAW data, which differ from the ground state's."}, "notes": ["The gradients are for atoms at rest. Vzz is the tensor's principal value of largest size. A coupling is the size of eQVzz/h, for the isotope's tabulated quadrupole moment Q (Stone, IAEA, INDC(NDS)-0833, 2021).", "Spin–orbit coupling is left out, which can move the gradients at and beside Au. In our tests it moved some heavy elements' by next to nothing, and Bi's in Bi₂Se₃ by over half."], "caution": "Some of these results are doubtful; see the notes after them.", "structure": {"cell": {"a": 3.185, "c": 6.625}, "sites": [["Mg", "1a", 0, 0, 0], ["Au", "2h", 0.5, 0.5, 0.27], ["Al", "1b", 0, 0, 0.5]], "relaxed_in": "r²SCAN", "starting_structure": "a calculated one from the Alexandria database"}, "values": {"sites": {"Mg": {"Vzz_1e21_V_per_m2": 0.04, "asymmetry": 0.0, "isotope": "25Mg", "quadrupole_coupling_size_MHz": 0.195, "highest_NQR_line_MHz": 0.059}, "Au": {"Vzz_1e21_V_per_m2": -0.98, "asymmetry": 0.0, "Vzz_axis": "along c", "isotope": "197Au", "quadrupole_coupling_size_MHz": 12.9, "highest_NQR_line_MHz": 6.47}, "Al": {"Vzz_1e21_V_per_m2": -0.05, "asymmetry": 0.0, "isotope": "27Al", "quadrupole_coupling_size_MHz": 0.188, "highest_NQR_line_MHz": 0.056}}}, "ground_state": {"method": "r²SCAN", "program": "dft", "energy_above_hull_meV_per_atom": 62, "magnetic_order": "none"}, "notes_on_the_results": {"notes": ["At Au, a coarser mesh of k-points changes the gradient by 7%.", "By Löwdin's projections in the DFT code, Au's d orbitals hold 9.70 electrons, and dxy + dx²−y² − (dxz + dyz)/2 − dz² is −0.02, with z along the axis of Vzz. These counts move charge from anions to cations, so they compare only between sites with like neighbours, and to about 0.03 electron. A positive imbalance makes Vzz more positive, but uneven p orbitals, which aren't counted, often outweigh it.", "The gradient at Au is less sure than the known error says. Those of linear gold(I) were 11 to 38% too small, and those of square-planar gold(III) up to 1.9 mm/s off, most of all where the measured one is near zero.", "At Mg and Al, a coarser mesh of k-points may change the gradient by up to a quarter, or by 0.04 × 10²¹ V/m² where it is small.", "The remaining notes are on the crystal's structure and ground state.", "The crystal's relaxation began in space group Pmmm with 4 atoms in the primitive cell, and ended within 0.03 Å of the higher symmetry of space group P4/mmm.", "The crystal lies 62 meV per atom above another structure of this formula, one built by analogy with a form of MgAu₂Ga, in space group P6_3/mmc."]}, "run_times": {"this_property": ["r²SCAN single point with electric field gradients (4 atoms, 14,872 k-points): 2.1 min on 4 vCPUs (Intel Xeon).", "r²SCAN single point with electric field gradients on a coarser k-mesh as a check (4 atoms, 5,776 k-points): 20 s on 4 vCPUs (Intel Xeon).", "r²SCAN single point (4 atoms, 3,150 k-points): 19 s on 4 vCPUs (Intel Xeon).", "Together these used 11 vCPU-minutes."]}}